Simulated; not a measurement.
{"formula": "Ba2Cu3RhF12", "space_group": "R-3m", "property": "relaxed structure and formation energy", "method": {"name": "r²SCAN", "program": "dft", "known_error": "On oxides and halides in our tests, it missed measured formation enthalpies by 0.07 eV per atom and volumes by 1% on average. Its competing phases and elements may have used any of our builds. Put on one zero, their energies agreed within 0.13 meV per atom in nine of ten, but about one magnetic run in fifty ended in another state."}, "notes": ["The hull is built from a list of measured and predicted phases of these elements, in the same method. Most of those were relaxed by a learned potential and then loosely by DFT, which in a few left the potential's cell as it was.", "In our tests the cohesive energies of 22 transition metals missed by 0.4 eV per atom on average, and a compound carries its elements' errors in proportion.", "The states at the Fermi level are averaged over about 0.1 eV.", "A label such as F1 counts that element's sites, in the structure's order.", "The formation energy is relative to bcc Ba, fcc Cu, fcc Rh and F₂ molecules.", "Our list of phases has no other structure of this formula, so none was compared.", "Without a U, r²SCAN can turn an insulating oxide or halide with moments into a metal.", "r²SCAN can give a metal moments that are too large, or that the real one lacks, and can choose the wrong order."], "caution": "Some of these results are doubtful; see the notes after them.", "structure": {"cell": {"a": 5.829, "c": 26.628}, "sites": [["Ba", "6c", 0, 0, 0.3835], ["Cu", "9d", 0.5, 0, 0.5], ["Rh", "3a", 0, 0, 0], ["F", "18h", 0.1578, 0.8422, 0.2044], ["F", "18h", 0.1663, 0.8337, 0.961]], "relaxed_in": "r²SCAN", "before_relaxation": {"source": "a calculated one from the Alexandria database", "space_group": "R-3m", "cell": {"a": 6.121, "c": 25.053}, "sites": [["Ba", "6c", 0, 0, 0.3824], ["Cu", "9d", 0.5, 0, 0.5], ["Rh", "3a", 0, 0, 0], ["F", "18h", 0.1543, 0.8457, 0.2041], ["F", "18h", 0.1639, 0.8361, 0.9597]]}}, "values": {"formation_energy_eV_per_atom": -2.509, "energy_above_hull_meV_per_atom": 109, "cohesive_energy_eV_per_atom": 4.27, "band_gap_eV": 0.0, "states_at_fermi_level_per_eV_per_atom": 0.49, "unenhanced_sommerfeld_coefficient_mJ_per_K2_per_mol_of_atoms": 1.15, "density_g_per_cm3": 5.06, "volume_Å3_per_atom": 14.51, "magnetic_order": "ferromagnetic", "kind_of_order_is_decided_in_this_method": false, "net_moment_μB_per_formula_unit": 2.0, "dimensions_of_bonding": 3, "is_polar": false, "nearest_neighbours_Å": {"Cu–F": 1.92, "Rh–F": 1.97, "Ba–F": 2.74}, "neighbours": {"Ba": "12 F (3 at 2.74, 3 at 2.91 and 6 at 2.93 Å) [BaF₁₂ cuboctahedron]", "Cu": "4 F at 1.92 Å and 4 Cu at 2.91 Å [CuF₄ square]", "Rh": "6 F at 1.97 Å [RhF₆ octahedron, angles 85 to 95°]", "F1": "2 Cu at 1.92 Å (99° apart) and 1 Ba at 2.74 Å", "F2": "1 Rh at 1.97 Å and 3 Ba (1 at 2.91 and 2 at 2.93 Å)"}, "shortest_distances_of_other_pairs_Å": {"Ba–Rh": 3.62}, "lowest_mixture_of_other_formulas": [{"formula": "Ba2Cu5F14", "space_group": "C2/c", "share_of_atoms": 0.486, "formation_energy_eV_per_atom": -2.527, "structure_is_from": "the Materials Project"}, {"formula": "BaRhF5", "space_group": "P2_12_12_1", "share_of_atoms": 0.259, "formation_energy_eV_per_atom": -2.91, "structure_is_by_analogy": true}, {"formula": "Ba6Cu11F34", "space_group": "P-1", "share_of_atoms": 0.236, "formation_energy_eV_per_atom": -2.689, "structure_is_from": "the Materials Project"}, {"formula": "Rh", "share_of_atoms": 0.018}], "energy_above_that_mixture_meV_per_atom": 109}, "notes_on_the_results": {"notes": ["DFT reaches this structure both by itself and after a learned potential has taken the relaxation's first steps. No distortion of lower symmetry was looked for, except any that an order of spins or orbitals brings, so the crystal may be unstable against one.", "Through its 12 F, Ba shares faces with 3 Ba and 3 Rh, and corners with 6 Ba and 6 Cu. Through its 4 F, Cu shares corners with 4 Ba and 4 Cu (Cu–F–Cu 99°). Through its 6 F, Rh shares faces with 6 Ba.", "The magnetic order is undecided, since the lowest states are too close to rank with confidence.", "Any gap is under 0.05 eV. Its Fermi level lies less than 0.1 eV above a gap of about 0.8 eV, with 1 electron between them for every 18 atoms, and about 0.4 eV below a gap of about 1.6 eV, with 2 holes between them for every 18 atoms."]}, "run_times": {"relaxation_and_ground_state": ["The learned potential PET-MAD, first guess at the structure, which DFT may not use (18 atoms): 20 s on 4 vCPUs (AMD EPYC).", "r²SCAN single point, 5 runs (18 atoms): from 11 s (108 k-points, light settings) to 23 s (128 k-points, spin-polarised, light settings) on 4 vCPUs (AMD EPYC), summing to 83 s.", "r²SCAN single point, 9 runs (spin-polarised): from 10 s (18 atoms, 256 k-points, light settings) to 67 s (72 atoms, 64 k-points, light settings) on 16 vCPUs (AMD EPYC), summing to 5.1 min.", "r²SCAN relaxation, 2 runs (18 atoms, spin-polarised, 6 steps): 14 s (108 k-points) and 18 s (196 k-points) on 16 vCPUs (AMD EPYC).", "r²SCAN single point with band energies, 2 runs (18 atoms, 392 k-points, spin-polarised): 19 s (bands at 8 k-points) and 32 s (bands at 98 k-points) on 16 vCPUs (AMD EPYC).", "Together these used 1.8 vCPU-hours."]}}